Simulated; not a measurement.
{"formula": "Ca2Rh3In", "space_group": "R-3m", "property": "optical response and colour of a metal", "method": {"name": "r²SCAN", "program": "dft", "known_error": "In our tests on 21 metals, its reflectance near 633 nm missed the measured one by 4 percentage points in the median, but by 19 to 28 in copper, TiN and AuAl₂, and in an earlier test by 38 in VN."}, "notes": ["The spectrum is that of independent particles, without local fields or spin–orbit coupling. The free electrons' damping isn't calculated, but taken as 0.1 eV. The transitions between bands are smeared by 0.1 eV, and their lifetimes, which would smooth peaks and dips, are left out.", "A reflectance is a flat surface's at normal incidence, and the colour is that of its mirror reflection in daylight. They and ε are means over polarisations. The film is free-standing and has that mean ε, and the sunlight is AM1.5G. The sphere is far smaller than the wavelength, and a value for a range is a mean over photon energy.", "The lowest plasmon is taken as the first energy at which ε₁ rises through zero with an ε₂ under 2, or under 5 if that zero is sharp. The strongest peak of energy loss can lie far higher. Over 8 eV ε₁ often grazes zero, so the plasmon can be many eV wide, and another zero could have counted. Its energy hasn't been tested against measurement."], "structure": {"cell": {"a": 5.566, "c": 12.832}, "sites": [["Ca", "6c", 0, 0, 0.3759], ["Rh", "9d", 0.5, 0, 0.5], ["In", "3a", 0, 0, 0]], "relaxed_in": "r²SCAN", "starting_structure": "a calculated one from the Alexandria database"}, "values": {"unscreened_plasma_energy_of_free_electrons_eV": 3.9, "least_unscreened_plasma_energy_over_polarisations_eV": 3.62, "polarisation_of_plasmon_and_onset": "along c", "lowest_plasmon_eV": 8.47, "interband_onset_eV": null, "reflectance_percent": {"450 nm": 54, "550 nm": 66, "633 nm": 65, "650 nm": 65}, "permittivity_at_633_nm": {"ε1": -9.5, "ε2": 21}, "interband_ε2": {"0.5 eV": 76, "0.75 eV": 54, "1 eV": 44, "1.25 eV": 29, "1.5 eV": 25, "2 eV": 20, "3 eV": 8.0, "5 eV": 5.1}, "plasmonic_quality_−ε1/ε2_at_633_nm": 0.45, "colour_CIELAB": {"L*": 85, "a*": -4, "b*": 10, "C*": 11}, "sunlight_absorbed_by_an_opaque_piece_percent": 35, "daylight_through_a_10_nm_film_percent": 27, "width_of_hyperbolic_range_eV": 0.0, "absorption_of_a_small_sphere_in_water_um2_per_um3": {"400 to 700 nm": 23, "700 to 1350 nm": 4.8}, "mean_interband_ε2_from_800_to_2500_nm": 44}, "ground_state": {"method": "r²SCAN", "program": "dft", "energy_above_hull_meV_per_atom": 9, "magnetic_order": "none"}, "notes_on_the_results": {"notes": ["The free electrons' plasma energy is 3.90 eV (3.6 across c and 4.4 along c). The plasmon is given for light polarised along c, where the crystal conducts best. That polarisation's ε₁ first rises through zero at 1.31 eV, but with an ε₂ of 19 that is too damped to count as a plasmon. The lowest zero that is sharp, or has little loss, is the plasmon at 8.47 eV.", "For light polarised along c, the ε₂ of the transitions between bands is already over 1 at 0.3 eV, the lowest energy that is looked at, so no onset is given. A clear window, in which it stays under 1 just above the plasmon, is looked for only where the plasmon lies under 5 eV.", "At 633 nm, depending on the polarisation, it reflects 68% across c and 61% along c, a contrast of 6 points by the unrounded values.", "The absorption of a small sphere of it in water has no strong, clear peak between 0.5 and 5 eV, but rises to 101 μm² per μm³ by 5 eV. The sphere's plasmon needs ε₁ near −3.5 and a small ε₂.", "From 6.73 eV to 8 eV, the highest that is looked at, ε₁ is negative for one polarisation and positive for another, and that is the widest of several such stretches. But to count as hyperbolic it has to be larger in size than ε₂ in both, and no such range is 0.05 eV wide. Within that stretch it comes nearest at 7.36 eV, where ε is 0.54 + 2.8i across c and −1.0 + 2.7i along c."]}, "run_times": {"this_property": ["r²SCAN single point with independent-particle optics (6 atoms, 8×8×8 k-mesh, 102 bands, k·p interpolation between the k-points): 74 s on 4 vCPUs (AMD EPYC)."]}}